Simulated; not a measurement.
{"formula": "Pr3Tl5", "space_group": "Cmcm", "property": "surface energy and work function", "of": {"face": "(0 0 1)", "terminations": ["half a plane of Tl, with 2 Pr at 0.48 Å beneath it as cut", "half a plane of Tl, with PrTl3 at 2.20 Å beneath it as cut"]}, "method": {"name": "r²SCAN on a slab", "program": "our DFT code", "known_error": "In our r²SCAN tests, work functions were 0.2 eV too low on average and up to 0.7 (37 faces of 16 crystals), and five elements' mean surface energies within 21% of measurement; compounds' are untested."}, "notes": ["The surface stress is rough: in our test on one face of a metal, it went from 0.8 to 1.9 N/m with the mesh and the thickness.", "The cut leaves half of one plane on each side, and a face that ends in a whole plane can have very different values.", "The cut breaks 23.0 Pr–Tl (3.20 to 3.64 Å) and 4.6 Tl–Tl (3.13 to 3.37 Å) bonds per nm², for the two new faces together.", "The slab's two sides differ, so its energy and stress are their means, and any pair of numbers is in the order of the terminations.", "The slab is bare and stoichiometric. A learned potential (PET-OMat) chose its cut and starting positions, from which r²SCAN relaxed it, with its middle held. A reconstruction may have been missed, and no other thickness was tried.", "The values leave out spin–orbit coupling.", "The remaining notes are on the crystal's structure and ground state.", "Pr is calculated as trivalent, with its 4f electrons held in the core, so their moment and levels are left out. Its PAW file is pslibrary's, regenerated with an added f projector that was set by agreement with VASP.", "The ground state's values with spin–orbit coupling are our DFT code's without it, plus the changes that VASP finds in r²SCAN, since our DFT code can't add it with our PAW files that hold 4f electrons in the core."], "values": {"mean_surface_energy_J_per_m2": 0.96, "work_function_eV": [3.17, 3.75], "mean_tensile_surface_stress_averaged_over_directions_N_per_m": 0.8, "outer_atoms_move_out_from_slab_middle_A": [{"Tl": -0.04}, {"Tl": -0.07}]}, "structure": {"cell": {"a": 10.343, "b": 8.395, "c": 10.699}, "sites": [["Pr", "4c", 0, 0.1284, 0.25], ["Pr", "8e", 0.2971, 0, 0], ["Tl", "4c", 0, 0.5112, 0.25], ["Tl", "8f", 0, 0.1923, 0.5444], ["Tl", "8g", 0.215, 0.7928, 0.25]], "relaxed_in": "r²SCAN", "starting_structure": "a calculated one from the Materials Project", "slab": {"atoms": 32, "thickness_A": 10.7, "surface_cell": {"a": 8.4, "b": 10.34, "gamma": 90.0}}}, "ground_state": {"method": "r²SCAN", "program": "our DFT code", "energy_above_hull_meV_per_atom": 0, "magnetic_order_without_4f_moments": "none"}, "notes_on_the_results": {"notes": ["Another cut of this face gives 0.86 J/m², as the mean of its two sides."]}, "run_times": {"this_property": ["The learned potential PET-OMat, first guess at the structure, which DFT may not use (16 atoms): 8 s on 4 vCPUs (Intel Xeon).", "The learned potential PET-OMat, screening and relaxations of candidate slabs, 3 runs (at most 112 atoms): from 39 s (1 face) to 5.6 min (13 faces) on 16 vCPUs (AMD EPYC), summing to 7.3 min.", "Our DFT code, r²SCAN relaxation in a fixed cell, 6 runs (cell with vacuum): from 26 s (16 atoms, 36 k-points, 5 steps) to 1.9 min (32 atoms, 18 k-points, 9 steps) on 16 vCPUs (AMD EPYC), summing to 8.1 min.", "Our DFT code, r²SCAN single point, 10 runs: from 24 s (16 atoms, 567 k-points) to 81 s (32 atoms, 45 k-points, cell with vacuum) on 16 vCPUs (AMD EPYC), summing to 8.9 min.", "Together these used 6.5 vCPU-hours.", "These runs were for 6 cuts of its faces together."]}}